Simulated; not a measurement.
{"formula": "Zr2MnZn16", "space_group": "R3m", "property": "magnetic moments under pressure", "method": {"name": "r²SCAN, from cells of slightly less and more volume with the shape and atoms relaxed, at 0 K", "program": "dft", "known_error": "In our tests of r²SCAN on three strongly magnetic metals, the net moment's fall with pressure was within 12% of the measured one in two of them, but three times too small in YFe₂, and in 29 crystals whose d ln m/d ln V was 1 or more, another meta-GGA found no magnetic order in half, and typically differed by a factor of two in the rest."}, "notes": ["The remaining notes are on the crystal's structure and ground state.", "r²SCAN can give a metal moments that are too large, or that the real one lacks, and can choose the wrong order."], "values": {"log_moment_slope_with_log_volume": 0.69, "hydrostatic_bulk_modulus_GPa": 109}, "structure": {"cell": {"a": 8.72, "c": 12.775}, "sites": [["Zr", "3a", 0, 0, 0], ["Zr", "3a", 0, 0, 0.3285], ["Mn", "3a", 0, 0, 0.5634], ["Zn", "3a", 0, 0, 0.7688], ["Zn", "9b", 0.1642, 0.8358, 0.1422], ["Zn", "9b", 0.1666, 0.8334, 0.4936], ["Zn", "9b", 0.1751, 0.8249, 0.8427], ["Zn", "18c", 0.0357, 0.3688, 0.3263]], "relaxed_in": "r²SCAN", "starting_structure": "a calculated one from the Alexandria database"}, "ground_state": {"method": "r²SCAN", "program": "dft", "energy_above_hull_meV_per_atom": 15, "magnetic_order": "antiferromagnetic"}, "notes_on_the_results": {"notes": ["With 2% less and more volume (steps of 0.02 in ln V), and the shape and atoms relaxed, in the same magnetic order, the pressure changes by +2.28 and −2.07 GPa, which is a bulk modulus of 109 GPa. Each 1% of volume changes a by 0.33% and c by 0.35%.", "The integral of the spin density's size, which is 0.29 μB per atom, changes by −1.37% when squeezed and by +1.38% when stretched, so d ln m/d ln V is 0.69."]}, "run_times": {"this_property": ["r²SCAN relaxation in a fixed cell, 5 runs (38 atoms, 196 k-points, spin-polarised): from 1.8 min (2 steps) to 3.1 min (4 steps) on 16 vCPUs (Intel Xeon), summing to 13 min."]}}